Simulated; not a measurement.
{"fragment": "CHCN", "formula": "C2HN", "face": "NiSi₂(111)", "about": "Part of a network of reactions for the thermal atomic layer deposition of NiSi2 on itself. The slab was cut from the crystal at rev-vdW-DF2's lattice (a = 5.437 Å), and is 10.9 Å thick, with its lowest 50% of atoms held and Si outermost. In rev-vdW-DF2 it had the lowest surface energy of 18 endings of 9 low-index faces that aren't polar, each in its smallest cell, at chemical potentials midway between those of the film's equilibria with its two neighbouring solids. In rev-vdW-DF2's tests of this slab with Cl, CO and an adatom, a finer k-mesh than the energies' moved an energy of adsorption by up to 0.02 eV (2.5%), a wider cell (where the site was the same) by 0.009 eV (1.1%), and more held layers by 0.01 eV (1.2%), where the percentages are of those energies' mean size.", "method": "Plane-wave PAW DFT. rev-vdW-DF2 made the structures and vibrations, from starts that learned potentials proposed, and r²SCAN+rVV10, optB88-vdW and RPBE are single points on those structures. optB88-vdW is close kin to rev-vdW-DF2, so their agreement shows little, and RPBE has no dispersion, so it binds large fragments too weakly. A star marks what is adsorbed. Each fragment is alone in its cell on a clean face, where a film that grows is crowded and rough. Energies are electronic, with no zero-point energy unless they say so. The slab is Ni36Si72, with its lowest 54 atoms held, in a cell of 1.15 nm² by 27.5 Å, with a dipole correction. Its k-mesh is 2×2 shifted for structures and 3×3 shifted for energies, which are extrapolated from a Gaussian smearing of 0.2 eV. Each energy had a search for lower electronic states. rev-vdW-DF2's also tested for a magnet, and the other methods have spin only where it found one. Free molecules and solids were relaxed in rev-vdW-DF2 too, in cells and meshes of their own, and each method has one cutoff for them and the slab. Atoms count as bonded within 1.22 times the sum of their covalent radii plus 0.1 Å, and hollows of different stacking aren't told apart. Wavenumbers are with the slab held still, so by the reduced mass the stretch of a bond to one of its atoms is too low, by up to about half where that atom is much the lighter.", "search": "The learned potential PET-MAD relaxed 112 starts, which were made by docking it at random sites. It then tried 64 changes to the lowest. Another learned potential relaxed 144 more starts. DFT relaxed 4 of the proposed structures.", "known_errors": ["Against 9 binding energies of H, O and small molecules on Ru, Rh and Ir, derived from measurements, the mean absolute error was 0.33 eV (29% of the mean size) in rev-vdW-DF2, 0.49 (43%) in r²SCAN+rVV10, 0.33 (29%) in optB88-vdW and 0.29 (25%) in RPBE. In rev-vdW-DF2, all of them were too strong. RPBE's error is mostly that of NH₃ and two alkanes, which it binds too weakly or not at all. In rev-vdW-DF2, 7 differences between them of over 0.2 eV (0.61 on average) were 25% off, and 100% had the right sign. So rev-vdW-DF2 missed our pass mark (0.2 eV and 25%, with differences under 50% off and 85% right in sign). Trends between faces are barely tested. No measured case had a halogen, a precursor or a large ligand, or was on Mo or a compound.", "A random 75 early fragments were searched again, about three times as hard and from another seed. In rev-vdW-DF2 that found a state over 0.1 eV lower (3% of a mean formation energy) in 6 of them, by at most 0.8 eV. The larger ones among them had had about 50 to 65 starts on PET-MAD, where later ones have 112."], "formation_energy_eV": {"reaction": "2 CH4(g) + NH3(g) → CHCN* + 5 H2(g)", "rev-vdW-DF2": 3.6, "r²SCAN+rVV10": 3.96, "optB88-vdW": 3.43, "RPBE": 4.29, "range": "0.86 eV, 23% of their mean size (0.53 eV without RPBE)", "signs": "agree"}, "in_rev-vdW-DF2": {"bonded": "C to 1 Si; N to 1 Si", "bonds_to_the_slab_Å": {"C1–Si(s)": [1.88], "N4–Si(s)": [1.83]}, "own_bonds_Å": {"C1–H2": 1.09, "C1–C3": 1.33, "C3–N4": 1.22}, "bader_charge_e": -1.4, "bader_charges_e": {"C1": -0.6, "H2": 0.1, "C3": 0.64, "N4": -1.53}, "work_function_eV": {"clean": 4.74, "with_it": 4.76}, "largest_move_of_a_slab_atom_Å": 0.18, "structure_Å": "C1 0.00 0.00 1.88; H2 0.76 0.21 2.63; C3 -0.89 -0.99 1.96; N4 -1.73 -1.85 1.74; Si(s) 0.14 0.55 0.09; Si(s) -1.76 -2.66 0.10"}, "run_times": ["a search for a fragment's poses with the learned potential PET-MAD (112 atoms): 867 s on 16 vCPUs (Intel Xeon).", "relaxations with a learned potential, and not DFT (112 atoms): 17 s on one shared H100.", "rev-vdW-DF2 relaxation of a slab, 5 runs (108 to 112 atoms): 33 to 248 s each on 16 vCPUs (AMD EPYC, Intel Xeon).", "rev-vdW-DF2 single point on a slab, with a search for lower electronic states, 3 runs (108 to 112 atoms): 26 to 1,190 s each on 16 vCPUs (AMD EPYC, Intel Xeon).", "r²SCAN+rVV10 single point on a slab, with a search for lower electronic states, 2 runs (108 to 112 atoms): 128 to 160 s each on 16 vCPUs (AMD EPYC).", "optB88-vdW single point on a slab, with a search for lower electronic states, 2 runs (108 to 112 atoms): 47 to 79 s each on 16 vCPUs (AMD EPYC).", "RPBE single point on a slab, with a search for lower electronic states, 2 runs (108 to 112 atoms): 45 to 49 s each on 16 vCPUs (AMD EPYC).", "rev-vdW-DF2 force constants of an adsorbate by finite differences in the DFT code (112 atoms): 364 s on 16 vCPUs (AMD EPYC)."]}